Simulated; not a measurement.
{"formula": "Rb2LiGdCl6", "space_group": "Fm-3m", "property": "relaxed structure and formation energy", "method": {"name": "r²SCAN+rVV10", "program": "dft"}, "notes": ["A learned potential took the relaxation's first steps, and DFT finished it. No distortion of lower symmetry was looked for, except any that an order of spins or orbitals brings, so the crystal may be unstable against one.", "The hull is built from a list of measured and predicted phases of these elements, in the same method. Most of those were relaxed by a learned potential and then loosely by DFT, which in a few left the potential's cell as it was.", "The formation energy is relative to bcc Rb, bcc Li, ferromagnetic hcp Gd and Cl₂ molecules.", "Our list of phases has no other structure of this formula, so none was compared.", "The relaxed crystal is itself among the listed phases, one from the Materials Project.", "The gap of a halide in r²SCAN+rVV10 is typically 25 to 35% too narrow, by our tests.", "r²SCAN+rVV10 can choose the wrong magnetic order, or give one to a crystal that really has none."], "caution": "Some of these results are doubtful; see the notes after them.", "structure": {"cell": {"a": 10.303}, "sites": [["Rb", "8c", 0.25, 0.25, 0.25], ["Li", "4a", 0, 0, 0], ["Gd", "4b", 0.5, 0.5, 0.5], ["Cl", "24e", 0.244, 0, 0]], "relaxed_in": "r²SCAN+rVV10", "before_relaxation": {"source": "a calculated one from the Materials Project", "space_group": "Fm-3m", "cell": {"a": 10.527}, "sites": [["Rb", "8c", 0.25, 0.25, 0.25], ["Li", "4a", 0, 0, 0], ["Gd", "4b", 0.5, 0.5, 0.5], ["Cl", "24e", 0.2469, 0, 0]]}}, "values": {"formation_energy_eV_per_atom": -2.459, "energy_above_hull_meV_per_atom": 16, "cohesive_energy_eV_per_atom": 4.0, "band_gap_eV": 4.31, "gap_is_direct": true, "least_direct_gap_eV": 4.31, "density_g_per_cm3": 3.33, "volume_Å3_per_atom": 27.34, "magnetic_order": "ferromagnetic", "kind_of_order_is_decided_in_this_method": false, "net_moment_μB_per_formula_unit": 7.0, "dimensions_of_bonding": 3, "is_polar": false, "nearest_neighbours_Å": {"Li–Cl": 2.51, "Gd–Cl": 2.64, "Rb–Cl": 3.64}, "neighbours": {"Rb": "12 Cl at 3.64 Å [RbCl₁₂ cuboctahedron]", "Li": "6 Cl at 2.51 Å [LiCl₆ octahedron]", "Gd": "6 Cl at 2.64 Å [GdCl₆ octahedron]", "Cl": "1 Li at 2.51 Å, 1 Gd at 2.64 Å and 4 Rb at 3.64 Å"}, "lowest_mixture_of_other_formulas": [{"formula": "Rb2GdCl5", "space_group": "Pnma", "share_of_atoms": 0.8, "formation_energy_eV_per_atom": -2.562, "structure_is_from": "the Materials Project"}, {"formula": "LiCl", "space_group": "Fm-3m", "share_of_atoms": 0.2, "formation_energy_eV_per_atom": -2.126, "structure_is_from": "the Materials Project"}], "energy_above_that_mixture_meV_per_atom": 16}, "notes_on_the_results": {"notes": ["Another state ties with parallel spins, which are shown by convention.", "Through its 6 Cl, Li shares corners with 6 Gd. Through its 6 Cl, Gd shares corners with 6 Li. That count leaves out Rb.", "The magnetic order is undecided, since the lowest states are too close to rank with confidence. The spins lie 7.3 Å or more apart and hardly couple, so they would be paramagnetic at all but the lowest temperatures.", "The band gap is direct, at Γ. Both edges of the gap belong to the minority spin."], "on_the_method": {"known_error": "On compounds with a large volume per atom in our tests, it missed measured formation enthalpies by 0.06 eV per atom and volumes by 1.7% on average. Its competing phases and elements may have used any of our builds. Put on one zero, their energies agreed within 0.13 meV per atom in nine of ten, but about one magnetic run in fifty ended in another state."}}, "run_times": {"relaxation_and_ground_state": ["r²SCAN+rVV10 single point, 8 runs (spin-polarised): from 5 s (10 atoms, 32 k-points, light settings) to 51 s (20 atoms, 108 k-points) on 4 vCPUs, summing to 2.4 min.", "r²SCAN+rVV10 relaxation (10 atoms, 3×3×3 k-mesh, spin-polarised, 5 steps): 21 s on 4 vCPUs (Intel Xeon 6975P-C).", "r²SCAN+rVV10 single point with band energies, 2 runs (10 atoms, 6×6×6 k-mesh, spin-polarised): 16 s (bands at 2 k-points) and 24 s (bands at 20 k-points) on 4 vCPUs (Intel Xeon 6975P-C).", "Together these used 14 vCPU-minutes."]}}